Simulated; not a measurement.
{"formula": "Sc2MgN", "space_group": "Cmcm", "property": "phonon-limited electrical resistivity", "method": {"name": "An attempt at harmonic phonons and their coupling to the electrons by linear response in r²SCAN, without spin–orbit coupling", "program": "dft", "known_error": "In our tests, several metals that have been made had an imaginary phonon in PBEsol, and of the 48 that didn't, three had one in r²SCAN."}, "notes": ["The run wasn't on the structure given, but on the one to which it relaxes again in r²SCAN without moments."], "caution": "The crystal's structure or ground state is in some doubt; see the notes after the results.", "values": {"resistivity_300K_microohm_cm": null}, "structure": {"cell": {"a": 3.203, "b": 18.86, "c": 4.596}, "sites": [["Sc", "4c", 0, 0.125, 0.25], ["Sc", "4c", 0, 0.2862, 0.25], ["Mg", "4c", 0, 0.4569, 0.25], ["N", "4c", 0, 0.7051, 0.25]], "relaxed_in": "r²SCAN", "starting_structure": "a calculated one from the Alexandria database"}, "ground_state": {"method": "r²SCAN", "program": "dft", "energy_above_hull_meV_per_atom": 59, "magnetic_order": "ferromagnetic", "kind_of_order_is_decided_in_this_method": false}, "notes_on_the_results": {"notes": ["No value is given. The ground state has moments, which a run in PBEsol didn't keep, and this calculation is of the crystal without them.", "In r²SCAN it has an imaginary harmonic phonon, of 5.1i meV at q = (0, 1, 0) in the reciprocal axes of the cell that is given. The crystal may distort, or be held by its atoms' own motion, or the functional may be wrong. In that phonon, Mg has 66% of the atoms' mean square displacement, Sc 24% and N 10%. That displacement is 100% along a. Of the mean square motion between Mg and its nearest neighbours (Mg), nearly all is across the bonds. There were 2 runs, in which the phonons' mesh, the k-points and the Fermi surface's mesh stood for supercells of the following widths. At 12, 37 and 99 Å, a calculated phonon was imaginary, at 2.0i meV. At 14, 28 and 111 Å, a calculated phonon was imaginary, at 5.1i meV.", "The remaining notes are on the crystal's structure and ground state.", "The magnetic order is undecided, since the lowest states are too close to rank with confidence. DFT often gives a metal weak moments that the real one lacks, so this one's may not be real."]}, "run_times": {"this_property": ["r²SCAN single point, 2 runs (8 atoms): 7 s (80 k-points) and 37 s (640 k-points) on 4 vCPUs (Intel Xeon).", "r²SCAN relaxation (8 atoms, 336 k-points, 5 steps): 11 s on 16 vCPUs (Intel Xeon).", "r²SCAN DFPT electron–phonon coupling with its ground state, Boltzmann resistivity and Eliashberg equations, completed despite an imaginary phonon (8 atoms, 405 k-points, 15-point q-mesh, 7,680-point fine k- and q-mesh): 25 min on 60 vCPUs (Intel Xeon).", "r²SCAN DFPT electron–phonon coupling with its ground state, Boltzmann resistivity and Eliashberg equations, stopped early after an imaginary phonon (8 atoms, 288 k-points, 36-point q-mesh): 3.3 min on 60 vCPUs (Intel Xeon).", "Together these used 28 vCPU-hours."]}}